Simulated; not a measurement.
{"formula": "V11Ru", "space_group": "Immm", "property": "electric field gradients and quadrupole couplings", "method": {"name": "r²SCAN", "program": "dft", "known_error": "In our tests on 74 crystals, 83 quadrupole couplings of various elements lay typically 10% from the measured ones, and within 25% four times in five, though small ones can be far off."}, "notes": ["The gradients are for atoms at rest. Vzz is the tensor's principal value of largest size. A coupling is the size of eQVzz/h, for the isotope's tabulated quadrupole moment Q (Stone, IAEA, INDC(NDS)-0833, 2021). A site's number counts its element's sites in the structure's order."], "caution": "Some of these results are doubtful; see the notes after them.", "structure": {"cell": {"a": 4.224, "b": 5.969, "c": 12.572}, "sites": [["V", "2a", 0, 0, 0], ["V", "4h", 0, 0.2503, 0.5], ["V", "4i", 0, 0, 0.3296], ["V", "4j", 0.5, 0, 0.1651], ["V", "8l", 0, 0.25, 0.1665], ["Ru", "2d", 0.5, 0, 0.5]], "relaxed_in": "r²SCAN", "starting_structure": "a guess, made by putting other elements into another crystal's structure, and relaxing or resizing it with learned potentials"}, "values": {"sites": {"V1": {"Vzz_1e21_V_per_m2": 2.03, "asymmetry": 0.08, "Vzz_axis": "along b", "isotope": "51V", "quadrupole_coupling_size_MHz": 2.55, "highest_NQR_line_MHz": 0.547}, "V2": {"Vzz_1e21_V_per_m2": -0.63, "asymmetry": 0.18, "Vzz_axis": "along a", "isotope": "51V", "quadrupole_coupling_size_MHz": 0.793, "highest_NQR_line_MHz": 0.169}, "V3": {"Vzz_1e21_V_per_m2": -1.01, "asymmetry": 0.15, "Vzz_axis": "along b", "isotope": "51V", "quadrupole_coupling_size_MHz": 1.27, "highest_NQR_line_MHz": 0.271}, "V4": {"Vzz_1e21_V_per_m2": 0.24, "asymmetry": 0.2, "Vzz_axis": "along b", "isotope": "51V", "quadrupole_coupling_size_MHz": 0.297, "highest_NQR_line_MHz": 0.063}, "V5": {"Vzz_1e21_V_per_m2": 0.31, "asymmetry": 0.77, "Vzz_axis": "along a", "isotope": "51V", "quadrupole_coupling_size_MHz": 0.384, "highest_NQR_line_MHz": 0.077}, "Ru": {"Vzz_1e21_V_per_m2": -0.81, "asymmetry": 0.67, "isotope": "101Ru", "quadrupole_coupling_size_MHz": 9.02, "highest_NQR_line_MHz": 2.52}}}, "ground_state": {"method": "r²SCAN", "program": "dft", "energy_above_hull_meV_per_atom": 1, "magnetic_order": "none"}, "notes_on_the_results": {"notes": ["At V2, a coarser mesh of k-points changes the gradient by 7%.", "At V4, a coarser mesh of k-points changes the gradient by 13%.", "At V5, a coarser mesh of k-points changes the gradient by 21%.", "By Löwdin's projections, V1's d orbitals hold 4.04 electrons, and dxy + dx²−y² − (dxz + dyz)/2 − dz² is 0.00, with z along the axis of Vzz; V2's d orbitals hold 3.99 electrons, and dxy + dx²−y² − (dxz + dyz)/2 − dz² is +0.09, with z along the axis of Vzz; V3's d orbitals hold 4.05 electrons, and dxy + dx²−y² − (dxz + dyz)/2 − dz² is 0.00, with z along the axis of Vzz. These counts move charge from anions to cations, so they compare only between sites with like neighbours, and to about 0.03 electron. A positive imbalance makes Vzz more positive, but uneven p orbitals, which aren't counted, often outweigh it.", "At Ru, a coarser mesh of k-points may change the gradient by up to a quarter, or by 0.04 × 10²¹ V/m² where it is small."]}, "run_times": {"this_property": ["r²SCAN single point with electric field gradients (12 atoms, 1,125 k-points): 20 s on 16 vCPUs (AMD EPYC).", "r²SCAN single point with electric field gradients (12 atoms, 540 k-points): 28 s on 4 vCPUs (AMD EPYC).", "r²SCAN single point (12 atoms, 540 k-points): 41 s on 4 vCPUs (AMD EPYC).", "Together these used 9.9 vCPU-minutes."]}}